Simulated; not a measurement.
{"formula": "SrBiO2(NO3)", "space_group": "Cm", "property": "dielectric response", "method": {"name": "r²SCAN perturbation theory, at 0 K", "program": "dft", "known_error": "In our tests of r²SCAN on salts of Pb or Bi, without spin–orbit coupling, the static permittivity was typically 17% from the measured one and up to 68% (12 crystals), and no electronic permittivity under 10 was compared with a measurement."}, "notes": ["r²SCAN can greatly overstate the polar distortion of a salt of Pb or Bi, and the frequencies and the static permittivity may then be well off.", "The indices and the reflectance, at normal incidence, hold well below the gap and above the vibrations, and the polarisability is by Clausius and Mossotti's relation. A single permittivity is a mean over directions, and the single index and the reflectance follow from the mean electronic permittivity. The principal indices are listed lowest first, and the birefringence is their spread.", "Tensors have x along a and y in the plane of a and b, and a Born tensor is that of the atom at its site's listed position, with a row for each direction of the field. An element's sites are numbered in the structure's order.", "The listed frequencies are harmonic, at Γ and transverse, with each degenerate set given once. Stability away from Γ wasn't calculated.", "The static permittivity is for a cell that keeps its shape, so it leaves out any part from a piezoelectric strain."], "caution": "The crystal's structure or ground state is in some doubt; see the notes after the results.", "values": {"static_permittivity": 9.81, "electronic_permittivity": 3.43, "ionic_permittivity": 6.38, "refractive_index": 1.85, "principal_refractive_indices": [1.789, 1.844, 1.924], "birefringence": 0.135, "reflectance_below_the_gap": 0.089, "electronic_polarisability_Å3_per_formula_unit": 12.8, "static_permittivity_tensor": [[13.0, 0, -0.14], [0, 7.32, 0], [-0.14, 0, 9.1]], "electronic_permittivity_tensor": [[3.7, 0, 0.02], [0, 3.4, 0], [0.02, 0, 3.2]], "born_charges_e": [{"site": "Sr", "mean": 2.64, "tensor": [[2.45, 0, -0.07], [0.11, 2.34, 0.08], [0.06, -0.15, 3.13]]}, {"site": "Bi", "mean": 3.29, "tensor": [[4.86, 0.08, 0.02], [0.15, 2.32, 0.04], [-0.04, 0.02, 2.7]]}, {"site": "N1", "mean": 2.1, "tensor": [[2.19, 0, 1.04], [0, 3.61, 0], [1.14, 0, 0.51]]}, {"site": "N2", "mean": 2.1, "tensor": [[0.18, 0, -0.92], [0, 3.66, 0], [-0.75, 0, 2.46]]}, {"site": "O1", "mean": -1.15, "tensor": [[-1.69, 0, -0.49], [0, -0.97, 0], [-0.62, 0, -0.79]]}, {"site": "O2", "mean": -1.14, "tensor": [[-0.57, 0, 0.61], [0, -0.98, 0], [0.38, 0, -1.85]]}, {"site": "O3", "mean": -1.24, "tensor": [[-1.0, 0.51, -0.22], [0.69, -2.08, 0.34], [-0.25, 0.23, -0.64]]}, {"site": "O4", "mean": -2.2, "tensor": [[-2.89, 1.06, -0.06], [0.32, -1.54, 0.01], [-0.01, -0.02, -2.17]]}, {"site": "O5", "mean": -2.23, "tensor": [[-2.89, 1.04, 0.06], [0.3, -1.6, -0.03], [0.03, 0.01, -2.2]]}, {"site": "O6", "mean": -1.22, "tensor": [[-0.57, -0.18, 0.15], [-0.34, -2.1, 0.69], [0.15, 0.52, -1.0]]}], "infrared_active_frequencies_cm-1": [57, 66, 78, 84, 86, 104, 106, 113, 121, 122, 126, 129, 131, 138, 151, 156, 167, 168, 178, 186, 199, 214, 265, 277, 311, 339, 382, 408, 409, 449, 489, 549, 565, 709, 721, 739, 740, 817, 821, 1085, 1089, 1371, 1391, 1392, 1429], "permittivity_that_each_adds": [0.01, 0.14, 0.74, 0.03, 0.74, 0.26, 0.02, 0.01, 0.02, 0.34, 0.09, 0.11, 0.0, 0.01, 0.01, 0.34, 0.56, 0.0, 0.02, 0.0, 0.01, 0.01, 0.01, 0.0, 1.84, 0.0, 0.56, 0.2, 0.02, 0.0, 0.0, 0.0, 0.08, 0.0, 0.0, 0.0, 0.0, 0.0, 0.0, 0.0, 0.0, 0.03, 0.01, 0.03, 0.09], "other_optical_frequencies_cm-1": [], "highest_polar_longitudinal_frequency_cm-1": 1490}, "structure": {"cell": {"a": 5.688, "b": 14.469, "c": 5.83, "beta": 89.49}, "sites": [["Sr", "4b", 0, 0.1569, 0], ["Bi", "4b", -0.0013, 0.3187, 0.5029], ["N", "2a", 0.4791, 0, 0.9708], ["N", "2a", 0.9818, 0, 0.4744], ["O", "2a", 0.2828, 0, 0.8747], ["O", "2a", 1.0501, 0, 0.2674], ["O", "4b", 0.075, 0.4246, 1.0183], ["O", "4b", 0.2474, 0.2484, 0.2722], ["O", "4b", 0.2476, 0.2493, 0.7328], ["O", "4b", 0.4477, 0.4249, 0.5736]], "relaxed_in": "r²SCAN", "starting_structure": "a calculated one from the Materials Project"}, "ground_state": {"method": "r²SCAN", "program": "dft", "energy_above_hull_meV_per_atom": 0, "magnetic_order": "none"}, "notes_on_the_results": {"notes": ["Of the 6.38 that the ions add to the mean permittivity, 1.84 comes from the vibration at 311 cm⁻¹ (kinetic energy 93% O), 0.74 from that at 86 cm⁻¹ (67% O, 18% N and 13% Bi) and 0.74 from that at 78 cm⁻¹ (54% O, 28% Bi and 12% N). The lowest vibration that adds 0.1 or more is at 66 cm⁻¹ (89% O), and adds 0.14. The polar vibrations' mean frequency, weighted by what each adds and taken over inverse squares, is 129 cm⁻¹.", "The lowest optical vibration's kinetic energy is 92% O, and the highest one's 71% N and 29% O.", "The remaining notes are on the crystal's structure and ground state.", "The crystal's relaxation moved far from the starting structure.", "Learned potentials relaxed some other structures of this formula and put them higher, and DFT didn't calculate them, so one may still be lower.", "Without spin–orbit coupling, a wide gap in r²SCAN of an oxide of Bi is typically within about 10% of the measured edge of absorption."]}, "run_times": {"this_property": ["r²SCAN DFPT Γ-point phonons, permittivity and Born charges with their ground state (16 atoms, 72 k-points, further k-points of its own for the field's response): 69 s on 16 vCPUs (AMD EPYC)."]}}